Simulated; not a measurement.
{"formula": "C8H13F2N3O3S", "space_group": "P2_1", "property": "refractive index and optical absorption", "method": {"name": "r²SCAN+rVV10 by independent particles, moved to HSE06's gap, without excitons, local fields, phonons or spin–orbit coupling", "program": "dft", "known_error": "In our tests on three crystals of molecules or rare-gas atoms the refractive index was 6 to 9% too high, partly because their relaxed cells are denser than the measured ones."}, "notes": ["Local fields, which are strong in a molecule or a molecular ion, would lower the index most along its bonds, and can halve the birefringence, though they hardly changed a carbonate's.", "The onsets rest on HSE06's gap, which is too narrow in such crystals, and leave out excitons, which lower a real edge and so take back much of that error, or reverse it. In our two tests, that gap lay 0.3 and 0.4 eV above the measured edge of absorption.", "Coordinates of k are in the reciprocal axes of the conventional cell.", "The remaining notes are on the crystal's structure and ground state.", "In a crystal of molecules, the gap in r²SCAN+rVV10 was typically 35 to 45% narrower than by G₀W₀ in our tests."], "values": {"refractive_index_at_long_wavelengths": 1.71, "electronic_permittivity": 2.92, "refractive_index_at_589_nm": 1.74, "refractive_index_at_589_nm_by_polarisation": {"at 51° from a": 1.6, "along b": 1.78, "at 36° from c": 1.84}, "birefringence_at_long_wavelengths": 0.209, "birefringence_at_589_nm": 0.24, "abbe_number": 29, "onset_of_direct_absorption_at_1_per_μm_eV": 4.12, "onset_above_band_gap_eV": 0.0, "onset_of_direct_absorption_at_10_per_μm_eV": 4.67, "direct_absorption_at_589_nm_per_μm": 0, "efficiency_of_an_ideal_solar_cell_0.5_μm_thick_by_direct_absorption_percent": 0.0}, "structure": {"cell": {"a": 5.265, "b": 11.868, "c": 8.57, "beta": 105.31}, "sites": [["C", "2a", 0.0128, 0, 0.1569], ["C", "2a", 0.0236, 0.2348, 0.1755], ["C", "2a", 0.0705, 0.7792, 0.4895], ["C", "2a", 0.1249, 0.5566, 0.7547], ["C", "2a", 0.1638, 0.0632, 0.074], ["C", "2a", 0.2621, 0.7345, 0.6423], ["C", "2a", 0.3737, 0.6353, 0.4291], ["C", "2a", 0.4507, 0.5152, 0.4066], ["H", "2a", 0.0069, 0.9091, 0.1492], ["H", "2a", 0.1165, 0.3056, 0.4918], ["H", "2a", 0.1612, 0.849, 0.4411], ["H", "2a", 0.2503, 0.5134, 0.6927], ["H", "2a", 0.2776, 0.2256, 0.0289], ["H", "2a", 0.2707, 0.4395, 0.2051], ["H", "2a", 0.3218, 0.9322, 0.9797], ["H", "2a", 0.3387, 0.4561, 0.4603], ["H", "2a", 0.3653, 0.8026, 0.7192], ["H", "2a", 0.3401, 0.0062, 0.5312], ["H", "2a", 0.4086, 0.0625, 0.923], ["H", "2a", 0.4774, 0.6934, 0.3686], ["H", "2a", 0.4772, 0.3218, 0.8294], ["O", "2a", 0.0333, 0.3379, 0.1885], ["O", "2a", 0.4122, 0.4947, 0.2393], ["O", "2a", 0.4432, 0.663, 0.5993], ["N", "2a", 0.1194, 0.6707, 0.7437], ["N", "2a", 0.1545, 0.1773, 0.0827], ["N", "2a", 0.3118, 0.0174, 0.9897], ["S", "2a", 0.0231, 0.6614, 0.3518], ["F", "2a", 0.4685, 0.3575, 0.7179], ["F", "2a", 0.4986, 0.2827, 0.9711]], "relaxed_in": "r²SCAN+rVV10", "starting_structure": "a measured one from the Crystallography Open Database"}, "ground_state": {"method": "r²SCAN+rVV10", "program": "dft", "energy_above_hull_meV_per_atom": 203, "magnetic_order": "none"}, "notes_on_the_results": {"notes": ["Every transition is moved up by 0.93 eV, which makes the least direct gap 4.12 eV, as in HSE06. That is also its band gap.", "The transition across r²SCAN+rVV10's least direct gap, at the zone-boundary point k = (0.5, 0, −0.5), is weak: its Kane energy 2|p|²/m is 0.15 eV, as a mean over polarisations. The first transition at that point whose mean Kane energy is 1 eV or more lies 0.62 eV higher.", "Some polarisation reaches 1 per μm at 4.12 eV, and at 4.66 eV all of them do, a spread of 0.54 eV. The first polarisation lies at 18° from c and the last at 31° from a, 88° apart.", "Up to 11 eV, the mean ε₂, smoothed by 0.1 eV, has peaks of 2.5 at 4.8 eV, 1.3 at 6.2 eV, 2.6 at 7.3 eV and 1.7 at 9.1 eV."]}, "run_times": {"this_property": ["HSE06 single point with band energies (60 atoms, 12 k-points, bands at 6 k-points): 64 s on 16 vCPUs (Intel Xeon).", "r²SCAN+rVV10 single point with independent-particle optics (60 atoms, 40 k-points, 20-point k-mesh for the optics, 232 bands, k·p interpolation between the k-points): 68 s on 16 vCPUs (Intel Xeon).", "r²SCAN+rVV10 single point with independent-particle optics (60 atoms, 40 k-points, 1 k-point for the optics, 81 empty bands): 66 s on 16 vCPUs (Intel Xeon).", "Together these used 53 vCPU-minutes."]}}